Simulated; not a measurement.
{"formula": "ScCoPtSn", "space_group": "F-43m", "property": "magnetic ground state among collinear orders", "method": {"name": "r²SCAN", "program": "dft", "known_error": "On metals of V to Ni other than oxides and halides in our tests, it told rightly whether a magnet has a net moment or is an antiferromagnet in 82 of 96, made strong magnets' net moments 14% too large on average, and gave moments to 13 of 22 that have no magnetic order. Its competing phases and elements may have used any of our builds. Put on one zero, their energies agreed within 0.13 meV per atom in nine of ten, but about one magnetic run in fifty ended in another state."}, "notes": ["The moments are spins alone, and a site's is that within a sphere whose radius is about 0.4 of its atom's shortest bond.", "The values with spin–orbit coupling rest on a further run, with no atom moved and the spins started along c. All the others leave it out.", "The polarisation is averaged over about 0.1 eV.", "Moments that are too large can reverse the polarisation's sign, as they do in iron.", "r²SCAN puts the magnetic metals Cr, Fe and Co too low in energy beside many of their compounds, so one that has been made can seem unstable, most of all where that element is among its competing phases.", "In our tests r²SCAN made most magnetic metals' net moments too large, a few by over half. A weak moment can be several times too large, and even a large one may not be real."], "caution": "Some of these results are doubtful; see the notes after them.", "structure": {"cell": {"a": 6.434}, "sites": [["Sc", "4a", 0, 0, 0], ["Co", "4c", 0.25, 0.25, 0.25], ["Pt", "4d", 0.75, 0.75, 0.75], ["Sn", "4b", 0.5, 0.5, 0.5]], "relaxed_in": "r²SCAN", "starting_structure": "a calculated one from the Open Quantum Materials Database"}, "values": {"magnetic_order": "ferromagnetic", "kind_of_order_is_decided_in_this_method": true, "net_moment_μB_per_formula_unit": 1.93, "magnetisation_T": 0.34, "site_moments_μB": {"Co": 1.77, "Pt": 0.2, "Sn": 0.03}, "spin_polarisation_at_fermi_level_percent": 46, "with_spin_orbit": {"sizes_of_spin_moments_μB": {"Co": 1.77, "Pt": 0.2}, "net_spin_moment_μB_per_formula_unit": 1.93}, "without_it_on_the_same_k_points": {"sizes_of_spin_moments_μB": {"Co": 1.76, "Pt": 0.2}, "net_spin_moment_μB_per_formula_unit": 1.93}, "list_of_orders": [{"order": "parallel spins", "energy_meV_per_magnetic_atom": 0}, {"order": "spins opposed in 2/3 of the Co–Co pairs at 4.55 Å and none at 6.43 Å", "energy_meV_per_magnetic_atom": 10.6}, {"order": "spins opposed in half of the Co–Co pairs at 4.55 Å and 2/3 at 6.43 Å", "energy_meV_per_magnetic_atom": 10.8}, {"order": "spins opposed in half of the Co–Co pairs at 4.55 Å and all at 6.43 Å", "energy_meV_per_magnetic_atom": 12.6}]}, "ground_state": {"method": "r²SCAN", "program": "dft", "energy_above_hull_meV_per_atom": 127}, "notes_on_the_results": {"notes": ["By their coarse meshes of k-points, the list's energies can be several meV off.", "This is the lowest state found from six collinear starts. The list's distances and energies, per Co, are from rougher runs with fewer k-points, on the structure relaxed from parallel spins. With the two compared states relaxed and with the full k-points, the best other state of short period lies 14.6 meV per Co higher. An order that turns over less often, as with two layers up and two down, or unevenly, as with one spin in four, lies closer to parallel spins, at +13.3 meV per Co with the full k-points, but isn't counted as the best other state. The list leaves out further states, from +15.1 up.", "It isn't a half-metal: the minority spin has a gap of 0.06 eV, but the Fermi level lies 0.20 eV above it."]}}